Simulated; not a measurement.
{"title": "On fluorinated monoclinic ZrO₂(-111), with 18.0 F per nm², one Zr atom takes 3 H in exchange for the surface's halide", "sort": "ligand exchange", "process": "A model of a step in thermal atomic layer etching. Materials and reagents are varied systematically, so this pair needn't be a known or workable etch.", "surface": "fluorinated monoclinic ZrO₂(-111), with 18.0 F per nm². The reacting atom is one of the top Zr atoms, chosen for its bonds to F. As prepared it has 5 F and 3 O as neighbours, of which 1 F is terminal. But the starting surface here is a rebuilt form that a search found, 0.85 eV below the prepared one in r²SCAN+rVV10, in which the Zr atom has already come out onto the surface, 6.4 Å from its site, and has 6 F as neighbours. An O and an F have also traded sites 8 Å from that atom, which gives 0.2 eV of that gain.", "notation": "Each energy is that of its equation's right side less the left, so it's negative where energy is released. What isn't in square brackets is a gas.", "series": [{"series": "On fluorides and fluorinated surfaces, a metal atom takes 3 H in exchange for the surface's halide", "what_changes": "the surface", "here": "fluorinated monoclinic ZrO₂(-111), with 18.0 F per nm²"}, {"series": "On fluorinated monoclinic ZrO₂(-111), with 18.0 F per nm², one Zr atom takes 3 of an anionic ligand in exchange for the surface's halide", "what_changes": "the ligand", "here": "H"}, {"series": "On fluorinated monoclinic ZrO₂(-111), with 18.0 F per nm², one Zr atom takes one H after another", "what_changes": "their number", "here": 3}], "method": {"slab": "The slab was cut from the bulk crystal, with 3 trilayers, of which the lowest is held. Some of the top layer's O were each exchanged for two F, at places that were sought with the learned potential PET-MAD and ranked in r²SCAN+rVV10. That layer is an oxyfluoride, with about a quarter of the F below the surface. Its back has the same ending, which is held too. For this record DFT relaxed all but the 48 held atoms of the slab's 132 (Zr₃₆O₄₈F₄₈), in a periodic cell of 11.97 by 12.18 Å at 114° (1.33 nm²) that is 30 Å high.", "dft": "Plane-wave PAW DFT in our DFT code, with a cutoff of 570 eV (around which the plane waves fade out), the Γ point alone, Gaussian smearing of 0.02 eV and a dipole correction. Each gas is one molecule in a box, at the same cutoff. Structures were converged on r²SCAN+rVV10's own forces, to 0.03 eV/Å unless a doubt says otherwise, by our optimiser, in which a learned potential only chooses the next point. Each energy is then a single point with a search for lower electronic states, magnetic ones included. The values in HSE06-D3(BJ), rev-vdW-DF2, RPBE and ωB97M-V are such single points on r²SCAN+rVV10's structures, and not those methods' own minima or saddles. RPBE has no dispersion term, so can put a state that dispersion binds, as it does a large adsorbed molecule, far too high.", "search": "Each changed surface was searched with the potential PET-MAD-S 1.6, learned from r²SCAN without spin, with D3(BJ) added, in 528 to 768 relaxations from random starts, short hot dynamics, ligands placed anew and hops of anions. Only forms in which every ligand is whole and bonded to the reacting atom, and no other metal atom has moved by over 1.6 Å, were counted. Those counts include a deeper search, from new starts and with more moves of anions, for the starting surface, the surface with 2 H on its Zr atom and 2 F fewer, the surface with 3 H on its Zr atom and 3 F fewer and the surface without its Zr atom and 4 F. The prepared surface stays the start unless DFT puts another form over 0.1 eV lower. A further search began from a form of the state before that DFT had relaxed. The vacancy was also searched without the limit on moves, which found nothing over 0.1 eV below the given form. More starts were then made from these states' forms and their relatives' (with other ligands, or more or fewer, on this slab or a like one), and most were first relaxed and ranked with a second learned potential. Such a start led DFT to the given form of [the starting surface], [the surface with 2 H on its Zr atom and 2 F fewer] and [the surface without its Zr atom and 4 F]. This record's counts and times leave out that ranking, and the starts that weren't kept. Molecules' shapes and spins were searched with the learned potential OrbMol-v2. DFT relaxed the lowest one or few of each, and its own lowest is given. A lower form may exist."}, "known_errors": ["This sort missed our check against the temperatures at which chlorosilanes and TiCl₄ begin to etch fluoride powders, which tests only an order. Over 17 cases, the energy of an atom's whole removal from one flat face in r²SCAN+rVV10 put 28 of 38 like pairs (74%) in the measured order, where the mark was 75% and chance gives 50%. Those cases rest on seven slabs, and no other ligand or sort of surface was tested.", "A search with twice the effort and another seed led DFT to a form of one of the changed surfaces over 0.1 eV lower in 11 of 46 repeated cases (by up to 1.33 eV). Those repeats were made without any deeper search. On halides, slabs with 1.5 to 2.1 times the atoms changed 12 cases' energies by 0.076 eV on average (2.1% of their mean size), and by at most 0.22. VASP, on the same structures and where it found the same total moments, changed 26 cases' energies by 0.035 eV on average (1.3% of their mean size), and by at most 0.18. A finer k-mesh changed 24 cases' energies by 0.007 eV on average (0.2% of their mean size), and by at most 0.08.", "With two or more ligands on the atom, one search alone can miss a far lower form. ", "Molecules and crystals passed our check of the changes between like cases, against measured or tabulated enthalpies, which include the vibrations that these energies lack. r²SCAN+rVV10's mean errors, with their shares of the enthalpies' mean size, were 0.17 eV (5%) for 19 sublimations of halides, 0.10 eV (9%) for 13 gaseous dimers and adducts, 0.31 eV (33%) for 9 gas reactions that each exchange two to four F for Cl (half of it from InF₃ alone) and 0.33 eV (35%) for 4 reactions that form gaseous acetylacetonates. In the first two groups its values mostly lie above the enthalpies. On r²SCAN+rVV10's structures the four shares were 4, 8, 50 and 52% in HSE06-D3(BJ); 11, 10, 39 and 46% in rev-vdW-DF2; 43, 42, 41 and 53% in RPBE; 4, 5, 35 and 24% in ωB97M-V.", "Energies are electronic ones, extrapolated to no smearing, with no zero-point, thermal or entropy terms and no spin–orbit coupling. They hold for this slab and coverage, and the slab's size wasn't varied for this case.", "These are differences between minima. No barrier was calculated, nor any decomposition of the ligands, and each gas is the one written molecule, though some would condense or form larger ones."], "doubts": ["Some of these results are doubtful; see the notes after them."], "values": [{"quantity": "energy to take up the last ligand from its acid", "definition": "[the surface with 2 H on its Zr atom and 2 F fewer] + H₂ → [the surface with 3 H on its Zr atom and 3 F fewer] + HF", "eV": {"r²SCAN+rVV10": 2.13, "HSE06-D3(BJ)": 1.79, "rev-vdW-DF2": 1.96, "RPBE": 1.68, "ωB97M-V": 2.05}, "agreement": "The 4 methods with dispersion agree on the sign, and span 0.34 eV, or 16% of r²SCAN+rVV10's value. RPBE, without dispersion, has the same sign as r²SCAN+rVV10."}, {"quantity": "energy for the atom to leave with its ligands", "definition": "[the surface with 3 H on its Zr atom and 3 F fewer] → [the surface without its Zr atom and 4 F] + ZrH₃F", "eV": {"r²SCAN+rVV10": 3.81, "HSE06-D3(BJ)": 3.83, "rev-vdW-DF2": 3.24, "RPBE": 1.02, "ωB97M-V": 3.61}, "agreement": "The 4 methods with dispersion agree on the sign, and span 0.59 eV, or 15% of r²SCAN+rVV10's value. RPBE, without dispersion, has the same sign as r²SCAN+rVV10."}, {"quantity": "energy for the atom to leave as its plain halide", "definition": "[the starting surface] → [the surface without its Zr atom and 4 F] + ZrF₄", "eV": {"r²SCAN+rVV10": 2.66, "HSE06-D3(BJ)": 2.46, "rev-vdW-DF2": 2.09, "RPBE": 0.89, "ωB97M-V": 2.71}, "agreement": "The 4 methods with dispersion agree on the sign, and span 0.62 eV, or 23% of r²SCAN+rVV10's value. RPBE, without dispersion, has the same sign as r²SCAN+rVV10."}, {"quantity": "energy of the whole removal from this site", "definition": "[the starting surface] + 3 H₂ → [the surface without its Zr atom and 4 F] + ZrH₃F + 3 HF", "eV": {"r²SCAN+rVV10": 9.76, "HSE06-D3(BJ)": 9.01, "rev-vdW-DF2": 9.1, "RPBE": 7.57, "ωB97M-V": 9.42}, "agreement": "The 4 methods with dispersion agree on the sign, and span 0.75 eV, or 8% of r²SCAN+rVV10's value. RPBE, without dispersion, has the same sign as r²SCAN+rVV10."}, {"quantity": "energy to take up the last ligand from another reagent", "definition": "[the surface with 2 H on its Zr atom and 2 F fewer] + SiH₄ → [the surface with 3 H on its Zr atom and 3 F fewer] + SiH₃F", "eV": {"r²SCAN+rVV10": 0.97, "HSE06-D3(BJ)": 0.79, "rev-vdW-DF2": 0.86, "RPBE": 0.7, "ωB97M-V": 0.95}, "agreement": "The 4 methods with dispersion agree on the sign, and span 0.18 eV, or 19% of r²SCAN+rVV10's value. RPBE, without dispersion, has the same sign as r²SCAN+rVV10."}, {"quantity": "energy of the whole removal from this site by that reagent", "definition": "[the starting surface] + 3 SiH₄ → [the surface without its Zr atom and 4 F] + ZrH₃F + 3 SiH₃F", "eV": {"r²SCAN+rVV10": 6.29, "HSE06-D3(BJ)": 6.02, "rev-vdW-DF2": 5.79, "RPBE": 4.65, "ωB97M-V": 6.12}, "agreement": "The 4 methods with dispersion agree on the sign, and span 0.50 eV, or 8% of r²SCAN+rVV10's value. RPBE, without dispersion, has the same sign as r²SCAN+rVV10."}], "notes": ["In the search for the surface with 2 H on its Zr atom and 2 F fewer, the learned potential met a form 2.78 eV below the given one, in which a ligand broke up or bonded to another atom than a metal's, and which DFT didn't calculate. That potential is unreliable where electrons pass to such a metal: it put a hydride on ZrF₄ 2.2 eV lower with its H moved to an F, which in r²SCAN+rVV10 is 2.7 eV higher.", "With 2 H, a form with a ligand on a neighbouring atom may lie lower.", "With 2 H, 1 of the surface's own O has changed site. That state's energy includes this, on which the methods can differ much.", "With 2 H, the Zr atom has sunk back towards the slab, which undoes part of the rebuilding.", "In the search for the surface with 3 H on its Zr atom and 3 F fewer, the learned potential met a form 2.83 eV below its own lowest, in which a ligand broke up or bonded to another atom than a metal's, and which DFT didn't calculate. That potential is unreliable where electrons pass to such a metal: it put a hydride on ZrF₄ 2.2 eV lower with its H moved to an F, which in r²SCAN+rVV10 is 2.7 eV higher.", "With 3 H, a form with a ligand on a neighbouring atom may lie lower.", "With 3 H, 1 H lies under the surface, and no way there was calculated. So that state's energy isn't that of binding on top.", "With 3 H, 2 of the surface's own O have changed site. That state's energy includes this, on which the methods can differ much.", "With 3 H, the Zr atom has sunk back towards the slab, which undoes part of the rebuilding."], "states": {"about": "All of these are r²SCAN+rVV10's, unless a key names another method. An atom's number is its place in the cell, and a bonded neighbour is any atom within about 1.3 times the sum of the covalent radii. A slab's gap and edges are those of the whole thin slab at its k-points, surface states and underside included, so they aren't the material's own. Where a molecule has no bound empty level, its LUMO is a state of its box. The dipole is the whole cell's, and is positive where its positive end is on top. Numbers differ from state to state. Positions are those of the reacting atom, its ligands and their bonded neighbours, or of the atoms around a vacancy, with the vacuum along +z.", "each": [{"state": "the starting surface", "formula": "Zr₃₆O₄₈F₄₈", "other_starts_relaxed_by_dft_lie_higher_by_eV": [0.19, 0.33, 0.33, 0.37, 0.37, 0.43, 0.43, 0.85], "bonded_neighbours_Å": {"Zr112": "F128 1.89, F131 1.89, F95 1.90, F124 2.22, F130 2.22, F127 2.24"}, "bonds_that_tie_it_to_the_surface_Å": {"Zr112": [2.22, 2.22, 2.24]}, "bader_charges_e": {"Zr112": 2.82}, "gap_eV": {"r²SCAN+rVV10": 4.6, "HSE06-D3(BJ)": 5.74}, "band_edges_from_the_vacuum_eV": {"r²SCAN+rVV10": {"highest_filled": -9.79, "lowest_empty": -5.18}, "HSE06-D3(BJ)": {"highest_filled": -10.65, "lowest_empty": -4.91}}, "dipole_e_Å": -0.2, "positions_Å": "F95 0.27 -3.77 18.82; Zr112 -0.48 -2.16 18.16; F124 -1.20 -0.70 16.65; F127 0.88 -2.41 16.40; F128 -1.99 -1.82 19.26; F130 -1.85 -3.40 16.92; F131 0.73 -0.84 18.77"}, {"state": "the surface with 2 H on its Zr atom and 2 F fewer", "formula": "Zr₃₆H₂O₄₈F₄₆", "other_starts_relaxed_by_dft_lie_higher_by_eV": [0.33, 0.33, 0.59, 0.65, 0.72, 0.89, 1.1, 1.1, 1.21], "bonded_neighbours_Å": {"Zr112": "F129 1.87, F117 2.18, F102 2.20, F94 2.39, O109 2.03, O88 2.23, H132 2.05, H131 2.11"}, "bonds_that_tie_it_to_the_surface_Å": {"Zr112": [2.03, 2.18, 2.2, 2.23, 2.39]}, "ligands'_bonds_to_metal_atoms_Å": ["H: H131–Zr98 2.08, H131–Zr105 2.05, H131–Zr112 2.11", "H: H132–Zr107 2.11, H132–Zr112 2.05"], "rise_from_its_starting_place_Å": -2.88, "bader_charges_e": {"Zr112": 2.66, "H131": -0.58, "H132": -0.51, "sum over the ligands": -1.09}, "gap_eV": {"r²SCAN+rVV10": 3.99, "HSE06-D3(BJ)": 4.93}, "dipole_e_Å": -0.39}, {"state": "the surface with 3 H on its Zr atom and 3 F fewer", "formula": "Zr₃₆H₃O₄₈F₄₅", "other_starts_relaxed_by_dft_lie_higher_by_eV": [0.47, 0.48, 0.49, 0.61, 0.8, 0.8, 0.92, 0.93], "bonded_neighbours_Å": {"Zr111": "F122 1.86, F101 2.16, F117 2.16, F128 2.36, O108 2.01, H132 2.06, H131 2.09, H130 2.20"}, "bonds_that_tie_it_to_the_surface_Å": {"Zr111": [2.01, 2.16, 2.16, 2.36]}, "ligands'_bonds_to_metal_atoms_Å": ["H: H130–Zr67 2.19, H130–Zr97 2.15, H130–Zr111 2.20", "H: H131–Zr97 2.24, H131–Zr106 2.11, H131–Zr111 2.09", "H: H132–Zr97 2.04, H132–Zr104 2.04, H132–Zr111 2.06"], "rise_from_its_starting_place_Å": -2.89, "bader_charges_e": {"Zr111": 2.64, "H130": -0.6, "H131": -0.54, "H132": -0.59, "sum over the ligands": -1.73}, "gap_eV": {"r²SCAN+rVV10": 4.39, "HSE06-D3(BJ)": 5.36}, "band_edges_from_the_vacuum_eV": {"r²SCAN+rVV10": {"highest_filled": -9.73, "lowest_empty": -5.34}, "HSE06-D3(BJ)": {"highest_filled": -10.47, "lowest_empty": -5.11}}, "dipole_e_Å": -0.26, "positions_Å": "Zr67 -3.37 3.56 11.49; Zr97 -4.22 5.46 14.18; F101 -0.10 5.12 14.53; Zr104 -1.29 7.10 14.73; Zr106 -4.38 2.06 14.73; O108 -2.28 1.84 14.80; Zr111 -1.45 3.62 15.27; F117 0.35 2.54 15.76; F122 -1.60 3.78 17.12; F128 -0.23 2.84 13.41; H130 -2.83 3.94 13.58; H131 -3.52 3.81 15.52; H132 -2.40 5.44 15.11"}, {"state": "H₂", "formula": "H₂", "bonded_neighbours_Å": {"H1": "H2 0.74"}, "bader_charges_e": {"H1": 0.0, "H2": 0.0}}, {"state": "HF", "formula": "HF", "bonded_neighbours_Å": {"H1": "F2 0.92"}, "bader_charges_e": {"H1": 0.72, "F2": -0.72}}, {"state": "the surface without its Zr atom and 4 F", "formula": "Zr₃₅O₄₈F₄₄", "other_starts_relaxed_by_dft_lie_higher_by_eV": [0.06, 0.09, 0.1, 0.12, 0.15, 1.17, 1.21, 1.3, 1.33, 1.37], "bonded_neighbours_Å": {"F123": "Zr105 1.89", "F126": "Zr111 1.89", "F121": "Zr102 1.89", "Zr105": "F123 1.89, F99 2.23, O92 2.12, O109 2.15, O89 2.19, O86 2.23, O79 2.25", "F124": "Zr106 1.90", "Zr112": "F127 1.88, F117 2.12, F100 2.24, F114 2.41, O85 2.06, O109 2.15, O89 2.16", "Zr106": "F124 1.90, F119 2.19, O88 2.11, O108 2.13, O85 2.16, O91 2.25, O80 2.30"}, "gap_eV": {"r²SCAN+rVV10": 4.55, "HSE06-D3(BJ)": 5.69}, "dipole_e_Å": 0.01, "positions_Å": "Zr105 8.45 9.46 14.56; Zr106 14.61 13.20 14.60; Zr112 11.37 10.92 15.24; F121 5.50 10.90 16.69; F123 8.24 9.57 16.44; F124 14.81 12.93 16.47; F126 4.81 7.33 17.01"}, {"state": "ZrH₃F", "formula": "ZrH₃F", "bonded_neighbours_Å": {"Zr1": "H3 1.85, H2 1.85, H4 1.85, F5 1.87"}, "bader_charges_e": {"Zr1": 2.3, "H2": -0.55, "H3": -0.55, "H4": -0.55, "F5": -0.67}, "homo_lumo_gap_eV": {"r²SCAN+rVV10": 4.48, "HSE06-D3(BJ)": 5.48}, "positions_Å": "Zr1 8.16 8.22 8.27; H2 6.67 7.90 9.31; H3 9.08 6.65 7.92; H4 7.71 9.09 6.70; F5 9.30 9.34 9.24"}, {"state": "ZrF₄", "formula": "ZrF₄", "bonded_neighbours_Å": {"Zr1": "F5 1.90, F3 1.90, F2 1.90, F4 1.90"}, "bader_charges_e": {"Zr1": 2.75, "F5": -0.69}}, {"state": "SiH₄", "formula": "SiH₄", "bonded_neighbours_Å": {"Si1": "H2 1.48, H4 1.48, H3 1.48, H5 1.48"}, "bader_charges_e": {"Si1": 2.77, "H5": -0.69}}, {"state": "SiH₃F", "formula": "SiH₃F", "bonded_neighbours_Å": {"Si1": "H3 1.48, H2 1.48, H4 1.48, F5 1.60"}, "bader_charges_e": {"Si1": 2.96, "H4": -0.7, "F5": -0.87}}]}, "notes_on_the_results": {"doubts": ["In the surface with 2 H on its Zr atom and 2 F fewer, 3 atoms that lay over 6 Å from the site have moved by over 0.9 Å, so its energy includes a wider rearrangement, and may depend on the cell.", "In the surface with 3 H on its Zr atom and 3 F fewer, 6 atoms that lay over 6 Å from the site have moved by over 0.9 Å, so its energy includes a wider rearrangement, and may depend on the cell."]}, "run_times": ["r²SCAN+rVV10 relaxation in our DFT code, with the learned potential PET-MAD choosing the steps, 58 runs (127 to 132 atoms): 41 to 996 s each on 16 vCPUs (AMD EPYC, AMD EPYC 9755, Intel Xeon).", "r²SCAN+rVV10 single point in our DFT code, with a search for lower electronic states, 58 runs (127 to 132 atoms): 79 to 446 s each on 16 vCPUs (AMD EPYC, AMD EPYC 9755, Intel Xeon, Intel Xeon 6975P-C, Intel Xeon Platinum 8488C).", "search for low forms with the learned potential PET-MAD and D3(BJ), 15 runs (127 to 132 atoms): 992 to 7,265 s each on 16 vCPUs (AMD EPYC, Intel Xeon).", "search for low forms with the learned potential PET-MAD and D3(BJ), 2 runs (132 atoms): 2,909 to 4,368 s each on 32 vCPUs (AMD EPYC, Intel Xeon).", "rev-vdW-DF2 single point in our DFT code, with a search for lower electronic states, 5 runs (127 to 132 atoms): 92 to 199 s each on 16 vCPUs (AMD EPYC 9755, Intel Xeon).", "RPBE single point in our DFT code, with a search for lower electronic states, 5 runs (127 to 132 atoms): 71 to 87 s each on 16 vCPUs (AMD EPYC, AMD EPYC 9755).", "HSE06-D3(BJ) single point in our DFT code, with a search for lower electronic states, 5 runs (127 to 132 atoms): 18 to 20 s each on one H100.", "ωB97M-V single point in our DFT code, with a search for lower electronic states, 5 runs (127 to 132 atoms): 46 to 52 s each on one H100.", "search for a molecule's low forms with the learned potential OrbMol-v2, 6 runs (2 to 5 atoms): 13 to 22 s each on 8 vCPUs (AMD EPYC, Intel Xeon).", "r²SCAN+rVV10 relaxation of a molecule in our DFT code, with the learned potential OrbMol-v2 choosing the steps, 6 runs (2 to 5 atoms): 10 to 53 s each on 16 vCPUs (AMD EPYC, Intel Xeon).", "r²SCAN+rVV10 single point of a molecule in our DFT code, with a search for lower electronic states, 6 runs (2 to 5 atoms): 32 to 92 s each on 8 vCPUs (AMD EPYC, AMD EPYC 9755).", "rev-vdW-DF2 single point of a molecule in our DFT code, with a search for lower electronic states, 6 runs (2 to 5 atoms): 16 to 176 s each on 8 vCPUs (AMD EPYC, Intel Xeon).", "RPBE single point of a molecule in our DFT code, with a search for lower electronic states, 6 runs (2 to 5 atoms): 8 to 128 s each on 8 vCPUs (AMD EPYC, Intel Xeon).", "HSE06-D3(BJ) single point of a molecule in our DFT code, with a search for lower electronic states, 5 runs (2 to 5 atoms): 19 to 174 s each on 8 vCPUs (AMD EPYC, Intel Xeon).", "ωB97M-V single point of a molecule in our DFT code, with a search for lower electronic states, 5 runs (2 to 5 atoms): 66 to 295 s each on 8 vCPUs (AMD EPYC, Intel Xeon).", "HSE06-D3(BJ) single point of a molecule in our DFT code, with a search for lower electronic states (5 atoms): 12 s on one H200.", "ωB97M-V single point of a molecule in our DFT code, with a search for lower electronic states (5 atoms): 14 s on one H200."]}